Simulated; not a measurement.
{"formula": "K3Mn2PaSe6", "space_group": "C2/m", "property": "refractive index and optical absorption", "method": {"name": "r²SCAN+rVV10 by independent particles, moved to HSE06's gap, without excitons, local fields, phonons or spin–orbit coupling", "program": "dft", "known_error": "We have no test on magnets, and in our tests on 54 other crystals with direct gaps over 1.2 eV, it missed the refractive index measured below the gap by 3% on average."}, "notes": ["In a magnet one shift for all transitions is crude, and those within an ion's own shell, which colour many such crystals, are missing. If p, d or f levels of Pa form a band edge, spin–orbit coupling mixes them, which can brighten a weak or forbidden transition, though not one that parity forbids. r²SCAN+rVV10 misplaces the f levels of Pa, so the transitions from or to them are unreliable.", "Spin–orbit coupling, which is left out, narrows the band gap by an estimated 0.14 eV, and may move the onsets by as much.", "The onsets share the error of HSE06's gap. In our tests on eight chalcogenides of divalent manganese, HSE06 missed the measured gap by 0.3 eV on average, and was about 1 eV too narrow in the one oxide.", "Coordinates of k are in the reciprocal axes of the conventional cell.", "The remaining notes are on the crystal's structure and ground state.", "Few compounds of Pa have been made, so a missing competing phase is likelier than usual.", "Without a U, the gap in r²SCAN+rVV10 of a compound with moments on an open d shell can be several times too narrow.", "With spin–orbit coupling a gap in r²SCAN+rVV10 is usually too narrow, so it needn't be nearer the real one than the gap without.", "r²SCAN+rVV10 can choose the wrong magnetic order, or give one to a crystal that really has none."], "structure": {"cell": {"a": 6.965, "b": 12.067, "c": 7.907, "beta": 107.05}, "sites": [["K", "2a", 0, 0, 0], ["K", "4g", 0, 0.3322, 0], ["Mn", "4h", 0, 0.1665, 0.5], ["Pa", "2d", 0, 0.5, 0.5], ["Se", "4i", 0.2305, 0, 0.7001], ["Se", "8j", 0.2348, 0.3318, 0.6997]], "relaxed_in": "r²SCAN+rVV10", "starting_structure": "a calculated one from the Alexandria database"}, "values": {"refractive_index_at_long_wavelengths": 2.37, "electronic_permittivity": 5.63, "refractive_index_at_589_nm": 2.59, "refractive_index_at_589_nm_by_polarisation": {"perpendicular to the ab plane": 2.34, "along b": 2.71, "along a": 2.71}, "birefringence_at_long_wavelengths": 0.221, "birefringence_at_589_nm": 0.369, "abbe_number": null, "onset_of_direct_absorption_at_1_per_μm_eV": 2.57, "onset_above_band_gap_eV": 0.06, "onset_of_direct_absorption_at_10_per_μm_eV": 2.76, "direct_absorption_at_589_nm_per_μm": 0, "efficiency_of_an_ideal_solar_cell_0.5_μm_thick_by_direct_absorption_percent": 10.5}, "ground_state": {"method": "r²SCAN+rVV10", "program": "dft", "energy_above_hull_meV_per_atom": 10, "magnetic_order": "antiferromagnetic"}, "notes_on_the_results": {"notes": ["Every transition is moved up by 1.13 eV, which makes the least direct gap 2.53 eV, as in HSE06. The band gap in HSE06 is 2.51 eV, and without phonons nothing is absorbed between the two.", "The transition across r²SCAN+rVV10's least direct gap, at the zone-boundary point k = (0.5, 0.5, 0), is forbidden or nearly so: its Kane energy 2|p|²/m is under 0.01 eV. The first transition at that point whose mean Kane energy is 1 eV or more lies 2.38 eV higher.", "The polarisations' onsets lie close together: their spread, from where one reaches 1 per μm to where all do, is 0.02 eV.", "Up to 10 eV, the mean ε₂, smoothed by 0.1 eV, has 5 peaks, of which the lowest in energy and the most prominent are 4.8 at 2.9 eV, 6.6 at 5.0 eV, 6.8 at 6.5 eV and 7.1 at 8.4 eV.", "The mean index rises by 0.3659 from 656 to 486 nm, for an Abbe number of 4.4, which doesn't count, since the crystal absorbs at or near those wavelengths.", "Sunlight (AM1.5G) offers 6.1 mA/cm² above the band gap of 2.51 eV, of which a film 500 nm thick on a mirror, with no reflection at its front, absorbs 5.2. With only the radiative loss of a perfect absorber with that gap, a film's efficiency would be 10.5%."]}, "run_times": {"this_property": ["HSE06 single point with band energies (12 atoms, 3×3×3 k-mesh, bands at 7 k-points, spin-polarised): 3.1 min on 16 vCPUs (AMD EPYC).", "r²SCAN+rVV10 single point with independent-particle optics, 2 runs (12 atoms, 135 k-points, spin-polarised): 47 s (1 k-point for the optics, 41 empty bands) and 13 min (80 empty bands, k·p interpolation between the k-points) on 16 vCPUs.", "Together these used 4.5 vCPU-hours."]}}